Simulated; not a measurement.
{"formula": "AsPS4", "space_group": "P-1", "property": "spin–orbit splittings at the band edges", "method": {"name": "r²SCAN with spin–orbit coupling", "program": "dft", "known_error": "In our tests on 11 semiconductors with no atom heavier than tellurium, r²SCAN's split-off energies were typically 5% under the measured ones (in Carrier and Wei, arXiv:cond-mat/0403409), while its gaps are usually too narrow, and its spin splittings have had only one test against measurement (Sakano et al., arXiv:1205.3005)."}, "notes": ["The bands, and so the gap, were made self-consistent with spin–orbit coupling, with no atom moved.", "The crystal has an inversion, which with time reversal keeps every level twofold, so no band's spins are split.", "Coordinates of k are in the reciprocal axes of the conventional cell.", "The remaining notes are on the crystal's structure and ground state.", "The gap in r²SCAN+rVV10 is typically 20 to 30% too narrow, by our tests."], "values": {"r²SCAN_gap_without_the_coupling_eV": 2.49, "r²SCAN_gap_with_the_coupling_eV": 2.48, "valence_top_at": "near k = (0.29, 0, −0.08)", "conduction_bottom_at": "zone-boundary point k = (0.5, 0, 0)", "valence_spin_splitting_meV": 0, "valence_spin_splitting_coefficient_α_eV_Å": 0, "conduction_spin_splitting_meV": 0, "conduction_spin_splitting_coefficient_α_eV_Å": 0}, "structure": {"cell": {"a": 6.084, "b": 12.941, "c": 22.266, "alpha": 89.9, "beta": 89.97, "gamma": 88.67}, "sites": [["As", "2i", 0.13, 0.0205, 0.1805], ["As", "2i", 0.1463, 0.7188, 0.4206], ["As", "2i", 0.157, 0.5116, 0.1493], ["As", "2i", 0.3433, 0.5195, 0.6802], ["As", "2i", 0.3566, 0.219, 0.9207], ["As", "2i", 0.3663, 0.0113, 0.6494], ["P", "2i", 0.1144, 0.0599, 0.3227], ["P", "2i", 0.1329, 0.7043, 0.0578], ["P", "2i", 0.1424, 0.4865, 0.3691], ["P", "2i", 0.3556, 0.5585, 0.8226], ["P", "2i", 0.3725, 0.2044, 0.5583], ["P", "2i", 0.384, 0.9869, 0.869], ["S", "2i", 0.0435, 0.9165, 0.3], ["S", "2i", 0.0529, 0.7424, 0.1412], ["S", "2i", 0.059, 0.5919, 0.3081], ["S", "2i", 0.1352, 0.5929, 0.6038], ["S", "2i", 0.1432, 0.5781, 0.894], ["S", "2i", 0.1476, 0.2944, 0.9962], ["S", "2i", 0.1567, 0.3009, 0.5125], ["S", "2i", 0.1696, 0.8605, 0.6495], ["S", "2i", 0.1791, 0.8696, 0.8443], ["S", "2i", 0.2075, 0.6348, 0.7504], ["S", "2i", 0.2541, 0.1366, 0.2504], ["S", "2i", 0.2339, 0.0564, 0.943], ["S", "2i", 0.2347, 0.0589, 0.5562], ["S", "2i", 0.2853, 0.5564, 0.443], ["S", "2i", 0.2847, 0.5587, 0.0561], ["S", "2i", 0.3248, 0.0791, 0.394], ["S", "2i", 0.331, 0.0922, 0.1035], ["S", "2i", 0.3401, 0.7997, 0.0114], ["S", "2i", 0.3485, 0.7939, 0.4962], ["S", "2i", 0.3595, 0.3696, 0.3444], ["S", "2i", 0.3697, 0.361, 0.1496], ["S", "2i", 0.4411, 0.4152, 0.7999], ["S", "2i", 0.4489, 0.2416, 0.6419], ["S", "2i", 0.4568, 0.0918, 0.8077]], "relaxed_in": "r²SCAN+rVV10", "starting_structure": "a guess, made by putting other elements into another crystal's structure, and relaxing or resizing it with learned potentials"}, "ground_state": {"method": "r²SCAN+rVV10", "program": "dft", "energy_above_hull_meV_per_atom": 0, "magnetic_order": "none"}, "notes_on_the_results": {"notes": ["Without the coupling, neither edge is a threefold level that lies clear of the other bands, so no split-off energy is given."]}, "run_times": {"this_property": ["r²SCAN single point, 2 runs (72 atoms): 27 s (6 k-points) and 39 s (24 k-points) on 16 vCPUs.", "r²SCAN single point with band energies, 3 runs (72 atoms, 6 k-points): from 34 s to 88 s (both of those: bands at 32 k-points) on 16 vCPUs, summing to 2.8 min.", "r²SCAN+SOC single point with band energies (72 atoms, 6 k-points, with a search for the band edges over many further k-points): 86 s on 16 vCPUs (AMD EPYC).", "Together these used 85 vCPU-minutes."]}}